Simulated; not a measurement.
{"molecule": "Hf(OMe)4(NMe3)", "what": "The cross section and rate for the ionisation of tetramethoxo(trimethylamine)hafnium by electrons, with its polarisability, in the gas", "formula": "C7H21HfNO4", "ligands": {"OMe": "methoxo", "NMe3": "trimethylamine"}, "about": "Each species is calculated as one molecule in vacuum, in its lowest form found. Molecules are chosen to fill series, and some have never been made.", "series": ["The ions of Hf(NMe3)X4, in the gas", "The ions of Hf(OMe)4L (L neutral), in the gas"], "method": {"structure": "The lowest form found of the neutral, a singlet, from starts that the learned potential OrbMol-v2 proposed. It was relaxed in ωB97X-D3(BJ), in PySCF.", "cross_section": "The binary-encounter-Bethe (BEB) model of Kim and Rudd (Phys. Rev. A 50, 3954), a formula with no fitted constant, on the binding and kinetic energies of Hartree–Fock orbitals from PySCF 2.15.1. Those are in def2-TZVP. The level with the largest share (98%) of the orbital that ωB97X-D3(BJ)'s ion lacks is moved to ωB97M-V's vertical ionisation energy, as is any that lies above that, and the others keep Hartree–Fock's energies, which are often too deep. The rates depend strongly on those levels, so they're rougher than the peak. It's the total over all the ions that a collision gives, but leaves out excitation followed by autoionisation. Orbitals of like energies are listed together. Atoms beyond Ne have that basis uncontracted, and SBKJC core potentials, after Huo and Kim (Chem. Phys. Lett. 319, 576). Ionisation from those cores is left out.", "on_G₀W₀'s_levels": "The same sum, on ωB97X-D3(BJ)'s orbitals in that basis, with their binding energies from PySCF's G₀W₀ (density-fitted, by analytic continuation), and with no level moved. Each estimates a band of the photoelectron spectrum, without spin–orbit coupling, though beyond about 20 eV a real band often breaks up into satellites. Levels that DFT puts deeper than 40 eV only keep DFT's energies, and are marked so. A level's make-up is Löwdin's, in the free atoms' orbitals.", "dipole_and_polarisability": "ωB97M-V without its VV10 term, in PySCF, with all electrons in x2c-TZVPPall and diffuse functions. The polarisability is the electronic part alone, from the dipole in small static fields."}, "checks_against_measurements": ["On 1 measured peak cross section of a transition metal's compound, BEB on Hartree–Fock's levels is off by 0.30 Å² (2.0%), but that is too few to judge. BEB on G₀W₀'s levels is off by 9.7%.", "The rates, and the cross sections away from the peak, aren't checked.", "On 23 measured first photoelectron bands of transition metals' compounds (mostly closed shells), G₀W₀ is off by a mean of 0.25 eV (2.6%) and at most 0.7 eV, which passes the limit of 5% that was set beforehand. Their deeper levels aren't checked.", "On 16 measured polarisabilities (of hydrides, halides, three metallocenes and OsO4), ωB97M-V is off by a mean of 0.31 Å³ (3.6%), which passes the limit of 6% that was set beforehand, as do its trends. It had no case like this one, so this counts as unchecked."], "vertical_ionisation_energy_eV": {"ωB97M-V": 9.26, "PBE0-D3(BJ)": 8.61, "r²SCAN-D4": 8.17, "B2GP-PLYP-D3(BJ)": 9.07}, "Hartree–Fock_orbitals_[binding_eV,kinetic_eV,electrons]": [[11.0, 54.5, 6, "moved to the ionisation energy"], [11.5, 48.4, 6], [11.9, 47.2, 6], [14.0, 35.5, 4], [14.3, 29.6, 2], [15.2, 29.4, 4], [15.7, 44.2, 6], [16.0, 37.3, 4], [16.2, 35.1, 6], [16.4, 51.9, 2], [16.6, 34.5, 4], [16.7, 41.6, 2], [17.6, 31.2, 4], [18.4, 28.3, 2], [22.4, 38.5, 2], [24.1, 43.0, 8], [26.2, 36.8, 4], [34.0, 47.4, 2], [34.8, 70.2, 8], [44.6, 43.3, 6], [80.9, 33.1, 2], [306.3, 436.0, 14], [424.3, 601.9, 2], [558.0, 794.4, 8]], "BEB_cross_section_Å²": {"10 eV": 0.244, "12 eV": 1.07, "15 eV": 3.47, "20 eV": 9.72, "30 eV": 20.0, "50 eV": 29.2, "70 eV": 31.9, "100 eV": 31.8, "200 eV": 26.0, "500 eV": 15.7, "1000 eV": 9.58}, "its_peak": {"eV": 82, "Å²": 32.1}, "BEB_rate_coefficient_for_Maxwellian_electrons_m³_per_s": {"kT = 2 eV": {"value": 6.5e-16, "with_the_methods'_highest_and_lowest_ionisation_energies": [6.5e-16, 1.1e-15]}, "kT = 3 eV": {"value": 5.3e-15, "with_the_methods'_highest_and_lowest_ionisation_energies": [5.3e-15, 7.1e-15]}, "kT = 5 eV": {"value": 3.6e-14, "with_the_methods'_highest_and_lowest_ionisation_energies": [3.6e-14, 4.2e-14]}, "kT = 10 eV": {"value": 2e-13, "with_the_methods'_highest_and_lowest_ionisation_energies": [2e-13, 2.2e-13]}}, "on_G₀W₀'s_levels": {"G₀W₀_levels_[binding_eV,kinetic_eV,electrons,make-up]": [[9.5, 58.0, 6, "77% O 2p"], [10.0, 52.7, 2, "49% O 2p, 20% N 2p"], [10.2, 51.8, 4, "67% O 2p"], [10.4, 45.4, 2, "36% N 2p, 21% H 1s"], [10.6, 49.3, 4, "55% O 2p"], [13.1, 35.9, 4, "51% C 2p, 30% H 1s"], [13.5, 30.3, 2, "58% C 2p, 40% H 1s"], [14.3, 31.5, 4, "56% C 2p, 32% H 1s"], [14.5, 40.4, 10, "41% C 2p, 32% O 2p"], [14.8, 31.7, 2, "51% C 2p, 26% H 1s"], [14.9, 35.9, 4, "42% C 2p, 29% O 2p"], [14.9, 52.5, 2, "52% O 2p, 25% C 2p"], [15.2, 32.4, 4, "46% C 2p, 24% O 2p"], [15.2, 42.9, 2, "43% O 2p, 33% C 2p"], [16.3, 32.0, 4, "48% C 2p, 23% H 1s"], [16.8, 28.3, 2, "46% C 2p, 23% N 2p"], [20.1, 39.4, 2, "36% H 1s, 24% C 2s"], [21.4, 44.9, 8, "35% C 2s, 32% H 1s"], [23.2, 37.9, 4, "46% C 2s, 30% H 1s"], [29.0, 50.3, 2, "39% N 2s, 24% C 2s"], [29.4, 69.8, 8, "60% O 2s"], [40.4, 43.0, 6, "94% Hf 5p", "DFT's"], [72.4, 33.6, 2, "97% Hf 5s", "DFT's"], [280.3, 435.6, 14, "99% C 1s", "DFT's"], [393.2, 601.4, 2, "100% N 1s", "DFT's"], [521.7, 793.8, 8, "100% O 1s", "DFT's"]], "BEB_cross_section_Å²": {"10 eV": 0.134, "12 eV": 1.69, "15 eV": 4.76, "20 eV": 12.6, "30 eV": 24.1, "50 eV": 34.0, "70 eV": 36.5, "100 eV": 36.0, "200 eV": 29.2, "500 eV": 17.4, "1000 eV": 10.6}, "its_peak": {"eV": 78, "Å²": 36.7}, "BEB_rate_coefficient_for_Maxwellian_electrons_m³_per_s": {"kT = 2 eV": 8.6e-16, "kT = 3 eV": 7e-15, "kT = 5 eV": 4.6e-14, "kT = 10 eV": 2.4e-13}, "agreement": "Its first level, at 9.53 eV, is 3% above ωB97M-V's vertical ionisation energy. Its peak is 14% above that on Hartree–Fock's levels, and its rate at kT = 3 eV is 33% above theirs."}, "in_ωB97M-V": {"dipole_moment_D": 1.31, "mean_polarisability_Å³": 23.3}, "atoms_in_ωB97X-D3(BJ)_Å": "Hf 0.000 0.000 0.000; C 2.540 -0.424 1.854; O 1.181 -0.461 1.525; H 2.712 0.204 2.748; H 3.152 -0.013 1.029; H 2.918 -1.439 2.081; C -0.441 -2.037 -2.394; O -0.675 -1.481 -1.132; H 0.370 -1.509 -2.931; H -0.153 -3.101 -2.308; H -1.350 -1.986 -3.022; C 2.323 1.159 -2.086; O 1.357 0.677 -1.209; H 2.324 0.584 -3.031; H 3.333 1.085 -1.644; H 2.139 2.220 -2.336; C -1.105 2.951 -0.368; O -1.098 1.646 0.135; H -0.250 3.135 -1.046; H -2.034 3.149 -0.936; H -1.051 3.690 0.453; C -3.020 -0.748 0.854; N -1.708 -0.843 1.514; C -1.701 -0.029 2.740; C -1.408 -2.246 1.840; H -3.821 -1.124 1.518; H -3.217 0.301 0.599; H -2.999 -1.343 -0.069; H -0.709 -0.093 3.207; H -1.905 1.018 2.476; H -2.468 -0.386 3.453; H -0.417 -2.300 2.311; H -1.395 -2.833 0.912; H -2.167 -2.660 2.529", "run_times": ["ωB97X-D3(BJ) relaxations of a neutral species, with its vibrations, and its single points in four functionals and with spin–orbit coupling, and its ions at that structure, its Hartree–Fock orbitals and its dipole in small fields, in PySCF (34 atoms): 5,234 s on 16 vCPUs (AMD EPYC).", "ωB97X-D3(BJ) single points of a neutral and its cation, with the neutral's Hartree–Fock orbitals and G0W0 levels, in PySCF (34 atoms): 773 s on 32 vCPUs (AMD EPYC)."]}